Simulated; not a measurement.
{"formula": "C17H15BrO4", "space_group": "P-1", "property": "electric field gradients and quadrupole couplings", "method": {"name": "r²SCAN+rVV10", "program": "dft", "known_error": "In our tests on 74 crystals, 83 quadrupole couplings of various elements lay typically 10% from the measured ones, and within 25% four times in five, though small ones can be far off."}, "notes": ["The gradients are for atoms at rest. Vzz is the tensor's principal value of largest size. A coupling is the size of eQVzz/h, for the isotope's tabulated quadrupole moment Q (Stone, IAEA, INDC(NDS)-0833, 2021). A site's number counts its element's sites in the structure's order.", "Our tests had no ²H. Where water or a CH₃, NH₃ or NH₄ group turns, a measured coupling is an average, and can be far smaller.", "The remaining notes are on the crystal's structure and ground state.", "In a crystal of molecules, the gap in r²SCAN+rVV10 was typically 35 to 45% narrower than by G₀W₀ in our tests."], "caution": "Some of these results are doubtful; see the notes after them.", "structure": {"cell": {"a": 7.874, "b": 9.901, "c": 10.303, "alpha": 112.35, "beta": 90.42, "gamma": 93.51}, "sites": [["C", "2i", 0.0539, 0.4012, 0.1628], ["C", "2i", 0.0655, 0.2503, 0.1105], ["C", "2i", 0.0907, 0.8516, 0.3721], ["C", "2i", 0.1439, 0.6507, 0.1682], ["C", "2i", 0.1584, 0.488, 0.1124], ["C", "2i", 0.18, 0.185, 0.0063], ["C", "2i", 0.2174, 0.3811, 0.4819], ["C", "2i", 0.225, 0.5309, 0.516], ["C", "2i", 0.2536, 0.9293, 0.3502], ["C", "2i", 0.2713, 0.4223, 0.007], ["C", "2i", 0.2818, 0.2712, 0.9538], ["C", "2i", 0.2867, 0.8737, 0.1943], ["C", "2i", 0.3045, 0.1643, 0.5293], ["C", "2i", 0.3079, 0.3232, 0.5633], ["C", "2i", 0.3249, 0.6211, 0.6317], ["C", "2i", 0.408, 0.4163, 0.679], ["C", "2i", 0.4177, 0.5664, 0.7138], ["H", "2i", -0.0154, 0.184, 0.1514], ["H", "2i", -0.0185, 0.8784, 0.3212], ["H", "2i", 0.0358, 0.5479, 0.7568], ["H", "2i", 0.0386, 0.6806, 0.1157], ["H", "2i", 0.0679, 0.8797, 0.4832], ["H", "2i", 0.1415, 0.3089, 0.3913], ["H", "2i", 0.1575, 0.5769, 0.4524], ["H", "2i", 0.1892, 0.0673, 0.9653], ["H", "2i", 0.1835, 0.9005, 0.1375], ["H", "2i", 0.3502, 0.4898, 0.9668], ["H", "2i", 0.3594, 0.9071, 0.406], ["H", "2i", 0.3679, 0.2215, 0.8701], ["H", "2i", 0.4077, 0.9204, 0.174], ["H", "2i", 0.4814, 0.3698, 0.7393], ["H", "2i", 0.4972, 0.6389, 0.8021], ["O", "2i", 0.1105, 0.6983, 0.3128], ["O", "2i", 0.2392, 0.0847, 0.3989], ["O", "2i", 0.2968, 0.7192, 0.1449], ["O", "2i", 0.3558, 0.11, 0.6085], ["Br", "2i", 0.3346, 0.8259, 0.6744]], "relaxed_in": "r²SCAN+rVV10", "starting_structure": "a measured one from the Crystallography Open Database"}, "values": {"sites": {"C1": {"Vzz_1e21_V_per_m2": 2.98, "asymmetry": 0.07}, "C2": {"Vzz_1e21_V_per_m2": 2.96, "asymmetry": 0.16}, "C3": {"Vzz_1e21_V_per_m2": 3.78, "asymmetry": 0.26}, "C4": {"Vzz_1e21_V_per_m2": -3.75, "asymmetry": 0.77}, "C5": {"Vzz_1e21_V_per_m2": 2.59, "asymmetry": 0.51}, "C6": {"Vzz_1e21_V_per_m2": 2.94, "asymmetry": 0.19}, "C7": {"Vzz_1e21_V_per_m2": 3.3, "asymmetry": 0.06}, "C8": {"Vzz_1e21_V_per_m2": 2.85, "asymmetry": 0.33}, "C9": {"Vzz_1e21_V_per_m2": 4.79, "asymmetry": 0.22}, "C10": {"Vzz_1e21_V_per_m2": 3.06, "asymmetry": 0.09}, "C11": {"Vzz_1e21_V_per_m2": 3.22, "asymmetry": 0.01}, "C12": {"Vzz_1e21_V_per_m2": 3.77, "asymmetry": 0.28}, "C13": {"Vzz_1e21_V_per_m2": -3.56, "asymmetry": 0.84}, "C14": {"Vzz_1e21_V_per_m2": 1.96, "asymmetry": 0.8}, "C15": {"Vzz_1e21_V_per_m2": -3.7, "asymmetry": 0.45}, "C16": {"Vzz_1e21_V_per_m2": 3.42, "asymmetry": 0.11}, "C17": {"Vzz_1e21_V_per_m2": 2.61, "asymmetry": 0.25}, "H1": {"Vzz_1e21_V_per_m2": 2.86, "asymmetry": 0.06, "isotope": "2H", "quadrupole_coupling_size_MHz": 0.198, "highest_NQR_line_MHz": 0.151}, "H2": {"Vzz_1e21_V_per_m2": 2.54, "asymmetry": 0.05, "isotope": "2H", "quadrupole_coupling_size_MHz": 0.175, "highest_NQR_line_MHz": 0.134}, "H3": {"Vzz_1e21_V_per_m2": 2.86, "asymmetry": 0.05, "isotope": "2H", "quadrupole_coupling_size_MHz": 0.198, "highest_NQR_line_MHz": 0.151}, "H4": {"Vzz_1e21_V_per_m2": 2.47, "asymmetry": 0.02, "isotope": "2H", "quadrupole_coupling_size_MHz": 0.17, "highest_NQR_line_MHz": 0.129}, "H5": {"Vzz_1e21_V_per_m2": 2.71, "asymmetry": 0.07, "isotope": "2H", "quadrupole_coupling_size_MHz": 0.187, "highest_NQR_line_MHz": 0.144}, "H6": {"Vzz_1e21_V_per_m2": 2.88, "asymmetry": 0.05, "isotope": "2H", "quadrupole_coupling_size_MHz": 0.199, "highest_NQR_line_MHz": 0.152}, "H7": {"Vzz_1e21_V_per_m2": 2.75, "asymmetry": 0.08, "isotope": "2H", "quadrupole_coupling_size_MHz": 0.19, "highest_NQR_line_MHz": 0.146}, "H8": {"Vzz_1e21_V_per_m2": 2.88, "asymmetry": 0.06, "isotope": "2H", "quadrupole_coupling_size_MHz": 0.199, "highest_NQR_line_MHz": 0.152}, "H9": {"Vzz_1e21_V_per_m2": 2.58, "asymmetry": 0.05, "isotope": "2H", "quadrupole_coupling_size_MHz": 0.178, "highest_NQR_line_MHz": 0.136}, "H10": {"Vzz_1e21_V_per_m2": 2.89, "asymmetry": 0.05, "isotope": "2H", "quadrupole_coupling_size_MHz": 0.2, "highest_NQR_line_MHz": 0.152}, "H11": {"Vzz_1e21_V_per_m2": 2.62, "asymmetry": 0.08, "isotope": "2H", "quadrupole_coupling_size_MHz": 0.181, "highest_NQR_line_MHz": 0.139}, "H12": {"Vzz_1e21_V_per_m2": 2.85, "asymmetry": 0.07, "isotope": "2H", "quadrupole_coupling_size_MHz": 0.197, "highest_NQR_line_MHz": 0.151}, "H13": {"Vzz_1e21_V_per_m2": 2.74, "asymmetry": 0.07, "isotope": "2H", "quadrupole_coupling_size_MHz": 0.189, "highest_NQR_line_MHz": 0.145}, "H14": {"Vzz_1e21_V_per_m2": 2.76, "asymmetry": 0.04, "isotope": "2H", "quadrupole_coupling_size_MHz": 0.19, "highest_NQR_line_MHz": 0.145}, "H15": {"Vzz_1e21_V_per_m2": 2.84, "asymmetry": 0.07, "isotope": "2H", "quadrupole_coupling_size_MHz": 0.197, "highest_NQR_line_MHz": 0.151}, "O1": {"Vzz_1e21_V_per_m2": -18.1, "asymmetry": 0.93, "isotope": "17O", "quadrupole_coupling_size_MHz": 11.2, "highest_NQR_line_MHz": 2.99}, "O2": {"Vzz_1e21_V_per_m2": 15.7, "asymmetry": 0.41, "isotope": "17O", "quadrupole_coupling_size_MHz": 9.72, "highest_NQR_line_MHz": 2.83}, "O3": {"Vzz_1e21_V_per_m2": -18.0, "asymmetry": 0.93, "isotope": "17O", "quadrupole_coupling_size_MHz": 11.2, "highest_NQR_line_MHz": 2.98}, "O4": {"Vzz_1e21_V_per_m2": -14.7, "asymmetry": 0.05, "isotope": "17O", "quadrupole_coupling_size_MHz": 9.1, "highest_NQR_line_MHz": 2.73}, "Br": {"Vzz_1e21_V_per_m2": 72.7, "asymmetry": 0.13, "Vzz_axis": "towards a neighbouring C", "isotope": "79Br", "quadrupole_coupling_size_MHz": 543, "highest_NQR_line_MHz": 272}}}, "ground_state": {"method": "r²SCAN+rVV10", "program": "dft", "energy_above_hull_meV_per_atom": 231, "magnetic_order": "none"}, "notes_on_the_results": {"notes": ["By Löwdin's projections, Br's p orbital along the axis of Vzz holds 1.20 electrons, and the two across it 1.94 each on average. These counts move charge from anions to cations, so they compare only between sites with like neighbours, and to about 0.03 electron. In our tests such counts followed large changes of a gradient, but not always those of about 10%.", "Where the asymmetry is near 1, Vzz's sign and axis say little.", "The remaining notes are on the crystal's structure and ground state.", "Its volume ends 7% smaller than in the measured structure from which it began. The calculation leaves out thermal and zero-point expansion."]}, "run_times": {"this_property": ["r²SCAN+rVV10 single point with electric field gradients (74 atoms, 60 k-points): 56 s on 16 vCPUs (Intel Xeon).", "r²SCAN+rVV10 single point (74 atoms, 60 k-points): 84 s on 16 vCPUs (Intel Xeon).", "Together these used 37 vCPU-minutes."]}}